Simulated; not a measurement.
{"formula": "Mn(O2)2", "space_group": "P2/m", "property": "magnetic moments under pressure", "method": {"name": "r²SCAN, from cells of slightly less and more volume with the shape and atoms relaxed, at 0 K", "program": "dft", "known_error": "In our tests of r²SCAN on three strongly magnetic metals, the net moment's fall with pressure was within 12% of the measured one in two of them, but three times too small in YFe₂, and in 29 crystals whose d ln m/d ln V was 1 or more, another meta-GGA found no magnetic order in half, and typically differed by a factor of two in the rest."}, "notes": ["The remaining notes are on the crystal's structure and ground state.", "r²SCAN can give a metal moments that are too large, or that the real one lacks, and can choose the wrong order."], "caution": "The crystal's structure or ground state is in some doubt; see the notes after the results.", "values": {"log_moment_slope_with_log_volume": 1.35, "hydrostatic_bulk_modulus_GPa": 70.4}, "structure": {"cell": {"a": 3.752, "b": 3.05, "c": 4.531, "beta": 91.23}, "sites": [["Mn", "1a", 0, 0, 0], ["O", "2m", 0.132, 0, 0.5999], ["O", "2n", 0.3442, 0.5, 0.0835]], "relaxed_in": "r²SCAN", "starting_structure": "a calculated one from the Open Quantum Materials Database"}, "ground_state": {"method": "r²SCAN", "program": "dft", "energy_above_hull_meV_per_atom": 483, "magnetic_order": "ferromagnetic"}, "notes_on_the_results": {"notes": ["With 2% less and more volume (steps of 0.02 in ln V), and the shape and atoms relaxed, in the same magnetic order, the pressure changes by +1.51 and −1.31 GPa, which is a bulk modulus of 70.4 GPa. Each 1% of volume changes a by 0.24%, b by 0.40% and c by 0.36%, and the angles too.", "The integral of the spin density's size, which is 0.87 μB per atom, changes by −2.63% when squeezed and by +2.78% when stretched, so d ln m/d ln V is 1.35. The net moment doesn't change.", "The remaining notes are on the crystal's structure and ground state.", "The crystal's O₂ or O₃ groups have unpaired electrons, which r²SCAN spreads into a band. The superoxides of K, Rb and Cs are really insulators (Kováčik et al., 2012, arXiv:1206.1423), and this crystal may well be one too."]}, "run_times": {"this_property": ["r²SCAN relaxation in a fixed cell, 9 runs (5 atoms, 1,680 k-points, spin-polarised): from 12 s (2 steps) to 25 s (4 steps) on 16 vCPUs (AMD EPYC), summing to 2.8 min."]}}